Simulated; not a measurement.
{"formula": "Li3Np2TiS6", "space_group": "C2/m", "property": "relaxed structure and formation energy", "method": {"name": "r²SCAN", "program": "dft", "known_error": "On compounds of Pa to Cm in our tests, with or without rVV10, it missed over 50 measured formation enthalpies by 0.07 to 0.08 eV per atom and 147 volumes by 2.2% on average."}, "notes": ["A learned potential took the relaxation's first steps, and DFT finished it. No distortion of lower symmetry was looked for, except any that an order of spins or orbitals brings, so the crystal may be unstable against one.", "The values with spin–orbit coupling rest on a further run, with no atom moved and the spins started along c. All the others leave it out. With Pa to Cm we haven't tested the coupling's effect on the formation energy against measurement, and it can differ much between functionals and between programs.", "The hull is built from a list of measured and predicted phases of these elements, in the same method. Most of those were relaxed by a learned potential and then loosely by DFT, which in a few left the potential's cell as it was.", "In our tests the cohesive energies of 22 transition metals missed by 0.4 eV per atom on average, and a compound carries its elements' errors in proportion.", "In our tests the cohesive energies of Th to Cm missed by up to 1 eV per atom.", "A label such as Li1 counts that element's sites, in the structure's order.", "The formation energy is relative to bcc Li, α-Np, ω-Ti (lower in r²SCAN than its usual form) and orthorhombic S₈.", "Our list of phases has no other structure of this formula, so none was compared.", "A partly filled 5f shell has several states in r²SCAN, and a calculation can end in one that is up to 0.1 eV per atom above the lowest, with another gap and another ranking of the magnetic orders.", "The moments on neptunium are the spins alone, without the orbital moment, which opposes the spin and is usually as large or larger. The real moments on neptunium, and their order, may be quite different, or they may vanish.", "Neptunium has no stable isotope, so this crystal is radioactive.", "Its two gaps alone don't show whether spin–orbit coupling has inverted the bands.", "With spin–orbit coupling a gap in r²SCAN is usually too narrow, unless the bands are inverted, so it needn't be nearer the real one than the gap without.", "r²SCAN can choose the wrong magnetic order, or give one to a crystal that really has none."], "caution": "Some of these results are doubtful; see the notes after them.", "structure": {"cell": {"a": 6.738, "b": 11.557, "c": 6.52, "beta": 109.13}, "sites": [["Li", "2a", 0, 0, 0], ["Li", "4g", 0, 0.3482, 0], ["Np", "4h", 0, 0.1719, 0.5], ["Ti", "2d", 0, 0.5, 0.5], ["S", "4i", 0.2727, 0, 0.7384], ["S", "8j", 0.2399, 0.3462, 0.7517]], "relaxed_in": "r²SCAN", "before_relaxation": {"source": "a calculated one from the Alexandria database", "left_out_as_compressed": true, "compared_with": "the relaxed cell, which is over 3% larger"}}, "values": {"formation_energy_eV_per_atom": -1.78, "energy_above_hull_meV_per_atom": 51, "cohesive_energy_eV_per_atom": 4.77, "band_gap_eV": 0.24, "gap_is_direct": false, "least_direct_gap_eV": 0.34, "density_g_per_cm3": 5.09, "volume_Å3_per_atom": 19.99, "magnetic_order": "antiferromagnetic", "kind_of_order_is_decided_in_this_method": false, "net_moment_μB_per_formula_unit": 0.0, "formation_energy_with_spin_orbit_eV_per_atom": -1.753, "band_gap_with_spin_orbit_eV": 0.06, "dimensions_of_bonding": 3, "is_polar": false, "nearest_neighbours_Å": {"Ti–S": 2.51, "Li–S": 2.57, "Np–S": 2.76}, "neighbours": {"Li1": "6 S (4 at 2.64 and 2 at 2.89 Å) [LiS₆ octahedron, angles 84 to 96°]", "Li2": "6 S (2 at 2.57, 2 at 2.64 and 2 at 2.98 Å) [LiS₆ octahedron, uneven bonds, angles 82 to 94°]", "Np": "6 S (2 at 2.76, 2 at 2.77 and 2 at 2.81 Å) [NpS₆ octahedron, angles 81 to 94°]", "Ti": "6 S (2 at 2.51 and 4 at 2.59 Å) [TiS₆ octahedron, angles 87 to 93°]", "S1": "1 Ti at 2.51 Å, 3 Li (2 at 2.57 and 1 at 2.89 Å) and 2 Np at 2.81 Å", "S2": "1 Ti at 2.59 Å, 3 Li (2 at 2.64 and 1 at 2.98 Å) and 2 Np at 2.76 and 2.77 Å"}, "shortest_distances_of_other_pairs_Å": {"Li–Li": 3.51, "Li–Ti": 3.7, "Np–Ti": 3.79, "Li–Np": 3.82, "Np–Np": 3.82}, "lowest_mixture_of_other_formulas": [{"formula": "Np2S3", "space_group": "Pnma", "share_of_atoms": 0.417, "formation_energy_eV_per_atom": -2.181, "structure_is_from": "the Materials Project"}, {"formula": "LiTiS2", "space_group": "P-3m1", "share_of_atoms": 0.333, "formation_energy_eV_per_atom": -1.633, "structure_is_from": "the Materials Project"}, {"formula": "Li2S", "space_group": "Fm-3m", "share_of_atoms": 0.25, "formation_energy_eV_per_atom": -1.511, "structure_is_from": "the Materials Project"}], "energy_above_that_mixture_meV_per_atom": 51}, "notes_on_the_results": {"notes": ["Through its 6 S, each Li shares edges with 6 Li, 4 Np and 2 Ti, and corners with 4 Np and 2 Ti. Through its 6 S, Np shares edges with 6 Li, 3 Np and 3 Ti, and corners with 6 Li. Through its 6 S, Ti shares edges with 6 Li and 6 Np, and corners with 6 Li.", "The magnetic order is undecided, since the lowest states are too close to rank with confidence.", "The gap depends on the order: in r²SCAN and on the same k-points, another state, with a net moment of 9.0 μB per formula unit, has a gap that is 0.12 eV narrower.", "Its gap is called direct or indirect in the zone of the magnetic cell, which is twice as large as the crystal's primitive cell and folds its bands. r²SCAN puts the filled 5f levels of neptunium too high and the empty ones too low, so the real gap may be much wider than r²SCAN's."]}, "run_times": {"relaxation_and_ground_state": ["The learned potential PET-OMat, first guess at the structure, which DFT may not use (12 atoms): 11 s on 4 vCPUs (Intel Xeon).", "r²SCAN single point, 5 runs (12 atoms, spin-polarised): from 65 s (96 k-points, light settings) to 3.4 min (36 k-points) on 4 vCPUs (Intel Xeon), summing to 8.9 min.", "r²SCAN single point, 23 runs (spin-polarised): from 18 s (24 atoms, 48 k-points, light settings) to 8.0 min (24 atoms, 196 k-points) on 16 vCPUs, summing to 39 min.", "r²SCAN relaxation, 3 runs (spin-polarised): from 5.0 min (24 atoms, 96 k-points, 8 steps) to 7.1 min (24 atoms, 90 k-points, 9 steps) on 16 vCPUs (Intel Xeon), summing to 17 min.", "r²SCAN relaxation, 2 runs (24 atoms, 90 k-points, spin-polarised): 9.7 min (6 steps) and 16 min (9 steps) on 32 vCPUs (Intel Xeon).", "r²SCAN single point with band energies, 4 runs (24 atoms, spin-polarised): from 40 s (32 k-points, bands at 11 k-points) to 2.1 min (96 k-points, bands at 78 k-points) on 16 vCPUs (Intel Xeon), summing to 5.3 min.", "r²SCAN+SOC single point with band energies, 2 runs (24 atoms, 32 k-points): 8.1 min (bands at 11 k-points) and 22 min (with a search for the band edges over many further k-points) on 16 vCPUs (Intel Xeon).", "Together these used 39 vCPU-hours."]}}